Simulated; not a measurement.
{"film": "amorphous Ga–Sn–Zn oxide (Ga:Sn:Zn = 1:2:4)", "defect": "one added H", "series": "Added H atoms in amorphous Ga–Sn–Zn oxide (Ga:Sn:Zn = 1:2:4), from site to site", "method": "Plane-wave PAW DFT in our DFT code, at the one k-point (¼, ¼, ¼) and at the film's own fixed lattice. r²SCAN found the structures, with the middle of a smooth cutoff at 330 eV in the searches and then at 540 eV. HSE06, DD-PBE0 and HISS are single points at those structures, at 510 eV. DD-PBE0 has 1/ε∞ = 0.275 of exact exchange, by the film's calculated ε∞, and HISS is a double range-separated hybrid. An even number of electrons was relaxed without spin, and then tested for a lower magnetic state in r²SCAN, but in the hybrids only at saddles with a narrow gap. \"HSE06, relaxed\" is no single point, but has each structure converged again in HSE06. At each charge DFT relaxed starting structures about the site, and for a full shell that stayed there a learned potential proposed more. The lowest form at the site was taken, which needn't be the lowest in the cell. Where hops were searched, it then settled, step by step, into any lower minimum that it reaches with its electrons kept, either over less than 0.2 eV or, if that minimum is no hop away, by a way no higher than its lowest hop. Values are for the settled form unless they say otherwise. H was searched throughout one sphere, of radius 3.5 Å about an O, so its forms lie at different places. At +1 it's a hydroxyl. At −1 it was searched as H⁻ on metal, and separately as a hydroxyl beside two electrons that metals trap within 4.2 Å of the H, and a level takes the lower of those in each method unless it says otherwise. That second search mostly began by drawing two metals together as the O between them made way, or by making room for a lone pair on any Sn, Sb or Ge. It had no learned potential, hops or settling, so how fast its form arises is unknown, and charge 0 wasn't started from it. A formation energy has the Fermi level at the conduction edge, counts O from ½O₂ and H from ½H₂ at rest, and has Kumagai and Oba's correction for a charge's images. A level (q/q′) is the Fermi level at which those charges tie. Levels are counted from the same method's conduction edge in the perfect cell, with its atoms at rest, so a negative one is in the gap and a positive one in the band. That edge is at Γ, from a 2×2×2 mesh. Electrons that spread over more than a quarter of the atoms are the band's, and give no value. Atoms' shares and charges, lengths and harmonic wavenumbers are r²SCAN's. A free energy adds the ideal gas and three modes for each atom that comes or goes, and no other change in the film's vibrations or edges. To see whether the glass itself had relaxed, each full shell's form was undone, with any missing O put back in the best of up to 25 holes. A form one hop away wasn't, and may include such a gain. It's the end of one of the lowest few hops, and others may end lower. A metal counts as bonded to O and to H within 2.35 and 2.2 Å for Ga, 2.6 and 2.35 Å for Sn and 2.5 and 2.25 Å for Zn. A bond to O is broken or made if it passes that by 0.15 Å on both sides. Coordinates are in Å from the O, the vacant site, the H or the middle of two H.", "film's_making": "The film is modelled by 6 cubic and periodic cells of 165 atoms, with no surface and no hydrogen of their own. They're fully oxidised (Ga at +3, Sn at +4, Zn at +2), so no cation dopes them, and they have no carriers. A learned potential cooled each from a melt, at 30 K/ps from 1,900 to 700 K, at no pressure. Its cations began mixed at random, and cells so small can't show whether they would separate. r²SCAN relaxed the cells to zero pressure, though a cube keeps a shear stress, mostly of 1 to 2 GPa, and aged them: it put a vacancy (neutral, and +2) or a proton at each O, or a hydride beside each metal atom, relaxed, undid that and relaxed again, and kept forms that were over 0.04 eV lower with no O–O or metal–metal bond. A wider search can still find lower ones. A sputtered or ALD film isn't made so, and its structure may differ.", "known_errors": "A random sample of defects was repeated, across some tens of amorphous oxides of In or Sn with various other cations. At the same structures, 34 r²SCAN levels differed in VASP by 0.03 eV, and 70 formation energies by 0.05 (root mean squares; 2 and 4% of the gap). From each method's conduction edge, 136 levels lay on average 0.53 eV higher in r²SCAN than in the RPA with G₀W₀'s edge, and 0.38 higher in HSE06 (20 and 14% of G₀W₀'s gap). DD-PBE0's and HISS's differed from the RPA's by 2 and 4% of it (root mean squares), though their gaps are 19 and 23% wider. None of those was a one-electron level, or that of a hydroxyl's own search. At 16 sites in ten oxides with other cations than In, Ga and Zn, about 50% more starts were added to r²SCAN's search for a hydroxyl at −1. Fourteen kept their energy within 0.05 eV. One came out 0.09 eV higher, and one 0.74 lower, which lowers its level by about a third of r²SCAN's gap. The following tests are of the same methods in amorphous In–Ga–Zn oxides. At 34 sites r²SCAN's search was repeated with twice the effort and another seed. Of their 60 forms, 49 kept their energy within 0.05 eV. Seven came out lower, by up to 0.4 eV (about 30% of r²SCAN's gap), and four higher, by up to 0.75. Forms in five compositions were relaxed again in cells eight times as large, in r²SCAN at the lower cutoff and with no new search. Some bare vacancies then gave their electrons to the band, and fell by 0.4 to 1.5 eV (30% of r²SCAN's gap or more), so the small cell can hold forms that a film wouldn't. They were all three neutral ones whose filled level lay within 0.3 eV of the conduction edge, three of 13 from there to 0.7, and seven of nine at +1 within 0.6, but none of 13 deeper forms. With electrons kept at the defect, 39 levels moved by 0.05 eV (root mean square; 4% of that gap), and 81 formation energies by 0.06, but 20 others, in which more than five atoms move over 0.5 Å, by 0.18 (15%). Those tests were made before the hydroxyl was searched at −1. With about twice the starts its energy stayed within 0.05 eV at 17 of 24 sites, fell at six, by up to 0.3 eV (about 25% of r²SCAN's gap), and rose at one, by 0.4. A site then also starts from the whole cell's other minima, which lowered about one in eight, by a median of 0.3 eV and up to 1.2. Others may be missed by as much. In cells eight times as large, 20 forms with two electrons trapped beside one H were relaxed again too. Five of the nine whose filled level lay over r²SCAN's conduction edge or within 0.3 eV of it gave them to the band, but none of 11 deeper ones. With their electrons kept, their levels moved by 0.05 eV (root mean square; 3% of r²SCAN's gap). With the hydroxyl, 13 r²SCAN levels differed in VASP by 0.02 eV (2% of the gap), and 11 lay on average 0.57 eV over the RPA's, HSE06's 0.36 over, DD-PBE0's 0.04 under and HISS's 0.06 over (19, 12, 1 and 2% of G₀W₀'s gap). The correction for images puts its whole charge at the H, which by a model of two point charges lowers its level by about 0.02 eV.", "lab_check": "Nothing that this method gives for defects in this film has been checked against measurements. Against six measured amorphous oxides with Sn or Mg, HSE06's gaps were on average 31% too narrow, and HISS's and DD-PBE0's 12 and 15% off (root mean squares). What follows is of the same method in oxides of In, Ga and Zn alone. We found no measured thermodynamic level or formation energy of this defect in an amorphous film, so those and their trends with composition are unchecked. r²SCAN and HSE06 make H a shallow donor in crystalline ZnO, In₂O₃ and β-Ga₂O₃, as H or muonium is observed to be, while DD-PBE0 and HISS put its (+1/−1) level 0.3 eV under β-Ga₂O₃'s conduction edge. In dense amorphous InGaZnO₄ each method makes the lowest H⁺ stabler than the lowest H⁻ up to the conduction edge, in all eight cells, and in HSE06 no neutral atom was stable at any of 58 sites, as measured carriers and muons imply. A hydroxyl beside two trapped electrons, which was searched after that check, is stabler than the cell's lowest H⁺ at the edge in one of them in DD-PBE0 and HISS, and in none in r²SCAN or HSE06. With no bar set, H⁻'s filled level there (at the 50 or so sites where it stood out from the valence band) was on average 27% shallower in HSE06 than a measured state that grows with H but may be OH's, and 3 to 6% deeper in HISS and DD-PBE0. Five of hydrogen's harmonic wavenumbers in crystalline ZnO and In₂O₃ were 5.3% from measured ones in r²SCAN (root mean square, with the stretches' anharmonicity taken out), which just misses our bar of 5%. HSE06's gap of amorphous InGaZnO₄ is 21% under measured ones, and DD-PBE0's and HISS's are 8 to 9% over.", "cell": {"atoms": "Ga10 Sn20 Zn40 O95", "side_Å": 12.71, "film's_density_g/cm³": 5.86}, "site": "cell 3, site 83, an O that was chosen at random, apart from its cell's others", "cell's_gap_eV": {"r²SCAN": 1.36, "HSE06": 2.47, "DD-PBE0": 3.41, "HISS": 3.39, "HSE06, relaxed": 2.52}, "calculated_static_permittivity_in_the_correction": 13.1, "charges": [{"charge": "+1", "starting_structures": "57, of which 15 went to another place or bonding", "hydrogen_is": "a hydroxyl", "hydrogen": [{"nearest_O_Å": 0.991, "next_O_Å": 1.75, "between_those_O_Å": 2.74, "nearest_O's_metals": "Sn at 2.00 Å (6 O), Zn at 2.07 Å (4 O)", "Bader_charge_e": 0.62}], "from_the_chosen_site_Å": 2.54, "film's_change": {"furthest_move": "Zn by 1.20 Å", "move_over_0.5_Å": "4 Zn and 2 O", "bonds_broken": "1 Ga–O, 1 Sn–O and 6 Zn–O", "bonds_made": "4 Zn–O"}, "atoms_within_3.5_Å_xyz": "H 0.00 0.00 0.00; O 0.58 0.21 -0.78; O -1.09 -0.45 1.29; O 1.89 -1.40 0.70; Zn 0.49 -1.50 -1.95; O -0.95 2.41 0.12; Sn 0.42 2.06 -1.54; Ga 2.38 0.20 1.34; Sn -2.30 1.20 1.10; O 1.24 1.26 2.32; Zn 0.48 -2.63 1.21; O -1.38 -1.65 -2.18; Zn -0.34 0.01 3.08; Ga -2.17 0.02 -2.25; O -3.08 0.53 -0.72; Zn 0.58 2.90 1.42; O -1.08 1.42 -2.75; O 0.92 -3.14 -0.86", "H's_wavenumbers_cm⁻¹": [3188, 1122, 900], "formation_energy_eV": {"r²SCAN": -0.9, "HSE06": -0.78, "DD-PBE0": -0.42, "HISS": -0.7, "HSE06, relaxed": -0.7}, "of_which_the_images'_correction_in_r²SCAN_eV": 0.11, "a_lower_form_one_hop_away": {"hop": "the proton moves to another O", "barrier_in_r²SCAN_eV": 0.44, "formation_energy_eV": {"r²SCAN": -1.03, "HSE06": -0.92, "DD-PBE0": -0.55, "HISS": -0.76, "HSE06, relaxed": -0.88}}}, {"charge": "0", "searched_without": "any start from the hydroxyl beside trapped electrons, which with one electron may be a form too, and the lowest", "starting_structures": "2, of which 2 trapped their charge elsewhere in the film", "no_form": "r²SCAN found none here, and the hybrids weren't tried."}, {"charge": "−1", "searched_as": "H⁻ on metal", "starting_structures": "45, of which 7 went to another place or bonding, 8 trapped their charge elsewhere in the film and 1 gave electrons to the conduction band", "hydrogen_is": "H on metal", "hydrogen": [{"nearest_O_Å": 2.466, "its_metals": "Ga at 1.71 Å (4 O), Zn at 1.73 Å (3 O)", "Bader_charge_e": -0.45}], "from_the_chosen_site_Å": 2.85, "film's_change": {"furthest_move": "O by 1.31 Å", "move_over_0.5_Å": "4 O, 4 Zn and 1 Sn", "bonds_broken": "1 Ga–O, 1 Sn–O and 7 Zn–O", "bonds_made": "2 Sn–O and 4 Zn–O"}, "atoms_within_3.5_Å_xyz": "H 0.00 0.00 0.00; Ga 1.05 0.73 -1.13; Zn -1.50 0.76 -0.39; O 0.48 2.39 -0.40; O 0.28 -0.35 -2.60; O 1.78 -1.92 -0.84; Zn 0.69 0.80 2.58; O 1.84 -0.82 2.03; O 2.76 0.63 -0.47; O -2.46 -0.87 -1.23; O -2.36 1.22 1.22; O -0.35 -2.68 1.22; O -1.66 1.68 -2.10; Zn -1.23 -1.66 -2.53; Ga 0.59 -3.20 -0.29; O -0.63 -0.45 3.18; Sn 3.22 -1.15 0.36", "H's_wavenumbers_cm⁻¹": [1384, 1240, 769], "highest_filled_Kohn–Sham_level_with_over_8%_on_H,_where_near_or_over_the_valence_edge_eV": {"HSE06": -2.6, "DD-PBE0": -3.54, "HISS": -3.48, "HSE06, relaxed": -2.66}, "formation_energy_eV": {"r²SCAN": 0.64, "HSE06": 0.4, "DD-PBE0": -0.05, "HISS": -0.23, "HSE06, relaxed": 0.39}, "of_which_the_images'_correction_in_r²SCAN_eV": 0.06}, {"charge": "−1", "searched_as": "a hydroxyl beside two trapped electrons", "starting_structures": "109, of which 12 went to another place or bonding, 32 trapped their charge elsewhere in the film and 16 gave electrons to the conduction band, but the structure given came from the searches for H⁻ and its hops", "hydrogen_is": "a hydroxyl", "hydrogen": [{"nearest_O_Å": 0.975, "next_O_Å": 1.86, "between_those_O_Å": 2.76, "nearest_O's_metals": "Ga at 1.89 Å (5 O), Zn at 2.09 Å (4 O)", "Bader_charge_e": 0.59}], "trapped_electrons": {"of_the_highest_filled_level": "Sn with 4 O has 32% (and gains 0.90 e)"}, "from_the_chosen_site_Å": 3.48, "film's_change": {"furthest_move": "Zn by 1.01 Å", "move_over_0.5_Å": "6 Zn, 3 O and 1 Sn", "bonds_broken": "1 Ga–O, 1 Sn–O and 8 Zn–O", "bonds_made": "1 Ga–O, 1 Sn–O and 6 Zn–O"}, "atoms_within_3.5_Å_xyz": "H 0.00 0.00 0.00; O 0.94 0.22 -0.14; O -1.65 0.28 0.81; Zn -1.91 0.22 -1.06; Zn 1.41 -0.05 1.87; Ga 1.89 -0.41 -1.64; O -1.79 -1.74 -1.49; O -1.05 0.84 -2.63; O 0.11 -1.24 2.75; Zn 0.82 2.81 0.83; Ga -2.28 -0.91 2.04; O 1.49 1.84 2.27; O 0.83 -1.33 -2.99; Zn -2.51 1.99 1.21; O -0.99 3.28 0.54", "H's_wavenumbers_cm⁻¹": [3516, 996, 630], "trapped_electrons'_Kohn–Sham_level_eV": {"r²SCAN": -0.29, "HSE06": -0.89, "DD-PBE0": -1.72, "HISS": -1.34}, "formation_energy_eV": {"r²SCAN": 0.54, "HSE06": 0.3, "DD-PBE0": -0.1, "HISS": -0.07}, "of_which_the_images'_correction_in_r²SCAN_eV": 0.05, "relaxed_at_+1,_in_r²SCAN_at_the_lower_cutoff": {"over_the_form_given_at_+1_eV": 0.91, "film's_furthest_atom_from_its_first_place_Å": 0.93}}], "level_(+1/−1)_from_the_conduction_edge_eV": {"r²SCAN": 0.72, "HSE06": 0.54, "DD-PBE0": 0.16, "HISS": 0.24}, "that_level_with_each_form_at_−1_eV": {"searched as H⁻ on metal": {"r²SCAN": 0.77, "HSE06": 0.59, "DD-PBE0": 0.18, "HISS": 0.24, "HSE06, relaxed": 0.54}, "searched as a hydroxyl beside two trapped electrons": {"r²SCAN": 0.72, "HSE06": 0.54, "DD-PBE0": 0.16, "HISS": 0.32}}, "that_level_with_the_lower_forms_one_hop_away_eV": {"r²SCAN": 0.78, "HSE06": 0.61, "DD-PBE0": 0.23, "HISS": 0.26}, "stable_charge_at_the_conduction_edge,_before_any_hop": {"r²SCAN": "+1", "HSE06": "+1", "DD-PBE0": "+1", "HISS": "+1"}, "those_methods_agree_on_it": true, "notes": ["In the first form at −1, a start whose charge was trapped further off, and so doesn't count as this defect's, lay 1.2 eV lower in the search.", "In the first form at −1, the film doesn't go back once the defect is undone, but in r²SCAN stays 0.25 eV over where it began.", "HSE06's relaxation of the perfect film moved an atom by 0.6 Å, so its formation energies may include a change of the film's own.", "In the second form at −1, in r²SCAN, the highest filled level lies over the conduction edge or within 0.3 eV of it, so in a larger cell the band may take its electrons.", "In the second form at −1, relaxing in HSE06 led to another structure, with a move of 1.6 Å, so that has no value.", "In the second form at −1, a start whose charge was trapped further off, and so doesn't count as this defect's, lay 1.1 eV lower in the search."], "note_on_the_runs": "A run of rough relaxations has up to four, with the time of all and the steps of the longest.", "run_times": ["rough r²SCAN relaxations of a search, in our DFT code, 64 runs (165 to 166 atoms): 49 to 1,872 s each on 4 vCPUs (AMD EPYC, AMD EPYC 9755, Intel Xeon).", "relaxations with a learned potential, and not DFT, 2 runs (166 atoms): 6 to 7 s each on one shared H100.", "r²SCAN relaxation and single point, in our DFT code, 7 runs (165 to 166 atoms): 207 to 654 s each on 8 vCPUs (AMD EPYC 9755, Intel Xeon, Intel Xeon 6975P-C).", "single points in HSE06, DD-PBE0, HISS, with the search for lower states, in our DFT code, 4 runs (165 to 166 atoms): 39 to 56 s each on one H100.", "HSE06 relaxation and single point, in our DFT code, 4 runs (165 to 166 atoms): 28 to 35 s each on one H100.", "r²SCAN force constants by finite differences, in our DFT code, 3 runs (166 atoms): 260 to 639 s each on 8 vCPUs (AMD EPYC 9755, Intel Xeon 6975P-C).", "the molecule H₂ in each method, in our DFT code (2 atoms): 149 s on 8 vCPUs (AMD EPYC).", "single points in r²SCAN, HSE06, DD-PBE0, HISS, with the search for lower states, in our DFT code (165 atoms): 139 s on one H100.", "single points in HSE06, with the search for lower states, in our DFT code (165 atoms): 37 s on one H100."]}